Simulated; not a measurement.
{"material": "Au(111) on SrF₂(111) (fluorite structure)", "family": "metal films on oxides and halides", "design": {"metal": "Au(111)", "substrate": "SrF2(111)"}, "interface": "Au(111) on SrF₂(111) (fluorite structure)", "metal_structure": "fcc", "model": "A clean film on a clean face, at 0 K. It is strained to a common cell with at least six of its atoms to a layer, and never to a smaller one or a multiple of that, even where the two lattices match, so it usually meets the face at many different sites. The work of adhesion is the work to part them, or twice the metal's surface energy if that is less. The contact angle follows from it by the Young–Dupré equation.", "method": "r²SCAN+rVV10 with PAW at 450 eV, in the DFT code. The learned potential PET-MAD searched for the face's reconstruction and the film's placing, and DFT relaxed the lowest that it found, with the ceramic's lower half held and the film's outer layers rigid. There is no dipole correction. Each material's crystal and surface energy, and an insulator's band edges, were calculated once beforehand, and aren't among this design's timed runs.", "check_against_measurements": {"summary": "The work of adhesion was compared with published wetting, mostly read at second hand (Harding 1970, Ogino 1973, Li 1992, Gladkikh 2015, and others). Nearly all is of liquid drops, whose works were divided by 0.78, the median ratio of the liquids' measured tensions to the calculated surface energies. On 46 pairs, changes were 0.73 J/m² off, against 0.84 for predicting none, but changes of substrate alone were no better than predicting none, and Fe, Co and Ni on silica came out about 1 J/m² too low. So the least change is supported only for a change of metal. A single contact angle, fitted to all pairs, does better, at 0.60. Pairs that reacted in the laboratory were left out, though some are allowed here, such as Ti on MgO. The angle was not scored, and the height and the barrier are unchecked. Three pairs that were found later, on Y₂O₃ and BaTiO₃, were missed by 0.4 to 0.6 J/m², and leave those figures nearly as they are. Only 16 of the listed crystals were compared, so the rest are unchecked, as are films of Sb, Bi and compounds.", "properties": {"work of adhesion": {"bar": "missed, with an error in a change of 0.73 J/m² where at most 0.45 was allowed, and 73% of signs right where 80% were needed", "least_change_taken_as_resolved": "0.8 J/m²"}}, "failed": {"a work of adhesion's change between two substrates": "an error in a change of 0.68 J/m², against a bar of 0.45 and 0.60 for predicting no change"}}, "known_limit": "The work to part is the strained film's, while the metal's surface energy is the unstrained one. The contact angle, the cap on the work of adhesion and any interface energy therefore mix the two, and may be biased where the strain changes the film's area by over 5%, as it does in this cell. The size of that bias wasn't calculated.", "work_of_adhesion_J_per_m2": 0.45, "work_to_part_J_per_m2": 0.45, "work_to_part_before_sides_relax_J_per_m2": 0.45, "work_to_part_by_PET_MAD_J_per_m2": 0.18, "contact_angle_degrees": 129, "metal_surface_energy_J_per_m2": 1.22, "ceramic_surface_energy_mean_of_both_faces_J_per_m2": 0.53, "first_layer_above_highest_ceramic_atom_angstrom": 2.66, "first_layer_to_nearest_ceramic_atom": {"Au–F": {"least_angstrom": 2.66, "mean_angstrom": 3.08}, "Au–Sr": {"least_angstrom": 3.54, "mean_angstrom": 3.81}}, "area_angstrom2": 100.7, "film_principal_strains": [0.0314, 0.0314], "angle_as_laid_between_film_shortest_in_plane_bond_and_face_shortest_repeat_degrees": 5.2, "k_mesh": [3, 3, 1], "electron_barrier_with_HSE06_edges_eV": 4.29, "ceramic_HSE06_gap_on_its_mesh_eV": 9.11, "barrier_range_over_the_middle_atoms_eV": 0.03, "barrier_definition": "The bulk's HSE06 conduction edge, lined up on the electrostatic potential at the slab's middle atoms, less the slab's r²SCAN+rVV10 Fermi level. The range is the span of those atoms' line-ups. That span is between single sites of a thin, relaxed slab, and isn't the mean's error. In 101 test designs the innermost atoms alone moved the mean by at most about 0.25 eV.", "bulk_HSE06_and_r2SCAN_edges_seconds_on_16_CPUs": 8, "structure_relaxed_by_PET_MAD": {"cell_angstrom": [[-10.188, 3.529, 0.0], [-8.151, -7.059, 0.0], [0.0, 0.0, 29.012]], "elements": ["F", "F", "F", "F", "F", "F", "F", "Sr", "Sr", "Sr", "Sr", "Sr", "Sr", "Sr", "F", "F", "F", "F", "F", "F", "F", "F", "F", "F", "F", "F", "F", "F", "Sr", "Sr", "Sr", "Sr", "Sr", "Sr", "Sr", "F", "F", "F", "F", "F", "F", "F", "F", "F", "F", "F", "F", "F", "F", "Sr", "Sr", "Sr", "Sr", "Sr", "Sr", "Sr", "F", "F", "F", "F", "F", "F", "F", "Au", "Au", "Au", "Au", "Au", "Au", "Au", "Au", "Au", "Au", "Au", "Au", "Au", "Au", "Au", "Au", "Au", "Au", "Au", "Au", "Au", "Au", "Au", "Au", "Au", "Au", "Au", "Au", "Au", "Au", "Au", "Au", "Au", "Au", "Au", "Au", "Au", "Au", "Au", "Au", "Au", "Au", "Au", "Au", "Au", "Au", "Au", "Au", "Au", "Au", "Au", "Au"], "positions_angstrom": [[-10.182, -1.177, 5.5], [-8.144, 2.352, 5.5], [-6.106, -1.177, 5.5], [-12.219, -4.706, 5.5], [-2.031, -1.177, 5.5], [-8.144, -4.706, 5.5], [-14.257, -1.177, 5.5], [-12.222, -2.353, 6.324], [-10.184, 1.176, 6.324], [-8.146, -2.353, 6.324], [-6.109, 1.176, 6.324], [-4.071, -2.353, 6.324], [-10.184, -5.882, 6.324], [-16.297, -2.353, 6.324], [-14.258, -3.529, 7.172], [-12.22, 0.001, 7.172], [-10.183, -3.529, 7.172], [-8.145, 0.001, 7.172], [-6.108, -3.529, 7.172], [-4.07, 0.001, 7.172], [-18.333, -3.529, 7.172], [-12.224, -2.354, 8.812], [-10.187, 1.176, 8.812], [-8.149, -2.354, 8.812], [-6.111, 1.176, 8.812], [-4.074, -2.354, 8.812], [-10.187, -5.883, 8.812], [-16.3, -2.354, 8.812], [-14.264, -3.529, 9.662], [-12.226, -0.0, 9.662], [-10.188, -3.529, 9.662], [-8.151, -0.0, 9.662], [-6.113, -3.529, 9.662], [-4.075, -0.0, 9.662], [0.0, 0.0, 9.662], [-10.187, -1.176, 10.521], [-8.149, 2.353, 10.517], [-6.112, -1.175, 10.524], [-12.226, -4.704, 10.523], [-2.037, -1.175, 10.52], [-8.15, -4.705, 10.516], [-14.261, -1.175, 10.522], [-14.266, -3.524, 12.162], [-12.217, 0.002, 12.163], [-10.189, -3.529, 12.161], [-8.157, -0.001, 12.162], [-6.11, -3.537, 12.161], [-4.07, 0.008, 12.165], [-10.186, 3.53, 12.159], [-10.188, -1.176, 13.004], [-8.149, 2.35, 12.997], [-6.112, -1.175, 13.004], [-12.228, -4.701, 13.008], [-2.041, -1.173, 13.001], [-8.152, -4.701, 12.996], [-14.259, -1.173, 13.004], [-12.225, -2.351, 13.806], [-10.188, 1.191, 13.823], [-8.146, -2.357, 13.798], [-6.118, 1.179, 13.794], [-4.074, -2.351, 13.791], [-10.174, -5.879, 13.815], [-16.307, -2.359, 13.819], [-22.61, -2.106, 16.535], [-25.588, -1.848, 16.506], [-18.382, -5.108, 16.477], [-27.32, -4.285, 16.515], [-21.357, -4.823, 16.529], [-20.112, -7.543, 16.507], [-20.881, 0.338, 16.504], [-24.334, -4.554, 16.567], [-23.067, -7.272, 16.519], [-13.668, -2.937, 16.502], [-26.049, -6.992, 16.502], [-16.642, -2.654, 16.468], [-19.638, -2.381, 16.476], [-22.454, -0.387, 18.844], [-15.252, -3.643, 18.823], [-18.222, -3.38, 18.792], [-16.968, -6.087, 18.833], [-21.194, -3.109, 18.844], [-19.937, -5.824, 18.836], [-28.884, -5.009, 18.84], [-24.181, -2.827, 18.861], [-22.923, -5.556, 18.861], [-21.673, -8.269, 18.841], [-25.915, -5.283, 18.855], [-16.508, -0.939, 18.825], [-19.479, -0.673, 18.824], [-12.114, -2.204, 21.145], [-15.092, -1.933, 21.145], [-18.07, -1.661, 21.145], [-16.816, -4.376, 21.145], [-21.048, -1.39, 21.145], [-19.794, -4.105, 21.145], [-18.54, -6.82, 21.145], [-24.026, -1.118, 21.145], [-22.772, -3.833, 21.145], [-21.518, -6.548, 21.145], [-25.75, -3.562, 21.145], [-24.496, -6.277, 21.145], [-27.474, -6.005, 21.145], [-22.615, -2.114, 23.512], [-25.594, -1.842, 23.512], [-18.383, -5.1, 23.512], [-27.318, -4.286, 23.512], [-21.361, -4.829, 23.512], [-20.108, -7.544, 23.512], [-20.891, 0.33, 23.512], [-24.34, -4.557, 23.512], [-23.086, -7.272, 23.512], [-13.681, -2.928, 23.512], [-26.064, -7.0, 23.512], [-16.659, -2.657, 23.512], [-19.637, -2.385, 23.512]]}, "structure_relaxed_by_DFT": {"cell_angstrom": [[-10.188, 3.529, 0.0], [-8.151, -7.059, 0.0], [0.0, 0.0, 29.012]], "elements": ["F", "F", "F", "F", "F", "F", "F", "Sr", "Sr", "Sr", "Sr", "Sr", "Sr", "Sr", "F", "F", "F", "F", "F", "F", "F", "F", "F", "F", "F", "F", "F", "F", "Sr", "Sr", "Sr", "Sr", "Sr", "Sr", "Sr", "F", "F", "F", "F", "F", "F", "F", "F", "F", "F", "F", "F", "F", "F", "Sr", "Sr", "Sr", "Sr", "Sr", "Sr", "Sr", "F", "F", "F", "F", "F", "F", "F", "Au", "Au", "Au", "Au", "Au", "Au", "Au", "Au", "Au", "Au", "Au", "Au", "Au", "Au", "Au", "Au", "Au", "Au", "Au", "Au", "Au", "Au", "Au", "Au", "Au", "Au", "Au", "Au", "Au", "Au", "Au", "Au", "Au", "Au", "Au", "Au", "Au", "Au", "Au", "Au", "Au", "Au", "Au", "Au", "Au", "Au", "Au", "Au", "Au", "Au", "Au", "Au"], "positions_angstrom": [[-10.182, -1.177, 5.5], [-8.144, 2.352, 5.5], [-6.106, -1.177, 5.5], [-12.219, -4.706, 5.5], [-2.031, -1.177, 5.5], [-8.144, -4.706, 5.5], [-14.257, -1.177, 5.5], [-12.222, -2.353, 6.324], [-10.184, 1.176, 6.324], [-8.146, -2.353, 6.324], [-6.109, 1.176, 6.324], [-4.071, -2.353, 6.324], [-10.184, -5.882, 6.324], [-16.297, -2.353, 6.324], [-14.258, -3.529, 7.172], [-12.22, 0.001, 7.172], [-10.183, -3.529, 7.172], [-8.145, 0.001, 7.172], [-6.108, -3.529, 7.172], [-4.07, 0.001, 7.172], [-18.333, -3.529, 7.172], [-12.224, -2.354, 8.812], [-10.187, 1.176, 8.812], [-8.149, -2.354, 8.812], [-6.111, 1.176, 8.812], [-4.074, -2.354, 8.812], [-10.187, -5.883, 8.812], [-16.3, -2.354, 8.812], [-14.264, -3.529, 9.662], [-12.226, 0.0, 9.662], [-10.188, -3.529, 9.662], [-8.151, 0.0, 9.662], [-6.113, -3.529, 9.662], [-4.075, 0.0, 9.662], [0.0, 0.0, 9.662], [-10.187, -1.179, 10.522], [-8.15, 2.352, 10.516], [-6.112, -1.177, 10.523], [-12.227, -4.704, 10.521], [-2.037, -1.176, 10.518], [-8.15, -4.706, 10.516], [-14.26, -1.175, 10.52], [-14.271, -3.523, 12.16], [-12.215, 0.003, 12.161], [-10.187, -3.535, 12.161], [-8.159, -0.001, 12.161], [-6.109, -3.541, 12.159], [-4.068, 0.008, 12.161], [-10.184, 3.532, 12.157], [-10.187, -1.18, 13.014], [-8.149, 2.349, 13.0], [-6.11, -1.177, 13.01], [-12.228, -4.703, 13.012], [-2.038, -1.175, 13.004], [-8.148, -4.703, 12.999], [-14.256, -1.174, 13.01], [-12.226, -2.355, 13.788], [-10.188, 1.197, 13.822], [-8.144, -2.364, 13.797], [-6.122, 1.182, 13.791], [-4.07, -2.353, 13.786], [-10.167, -5.882, 13.823], [-16.31, -2.363, 13.834], [-22.62, -2.11, 16.524], [-25.596, -1.855, 16.501], [-18.391, -5.109, 16.459], [-27.324, -4.291, 16.511], [-21.367, -4.826, 16.513], [-20.116, -7.548, 16.498], [-20.888, 0.334, 16.495], [-24.339, -4.56, 16.546], [-23.077, -7.274, 16.509], [-13.678, -2.938, 16.491], [-26.056, -6.996, 16.491], [-16.653, -2.66, 16.452], [-19.645, -2.38, 16.458], [-22.458, -0.391, 18.795], [-15.257, -3.646, 18.776], [-18.225, -3.382, 18.749], [-16.975, -6.088, 18.784], [-21.195, -3.112, 18.79], [-19.941, -5.824, 18.784], [-28.888, -5.011, 18.793], [-24.185, -2.833, 18.809], [-22.926, -5.559, 18.808], [-21.678, -8.272, 18.792], [-25.915, -5.287, 18.804], [-16.511, -0.945, 18.778], [-19.481, -0.678, 18.777], [-12.113, -2.204, 21.046], [-15.091, -1.933, 21.046], [-18.069, -1.661, 21.046], [-16.815, -4.376, 21.046], [-21.047, -1.39, 21.046], [-19.793, -4.105, 21.046], [-18.539, -6.82, 21.046], [-24.025, -1.118, 21.046], [-22.771, -3.833, 21.046], [-21.517, -6.548, 21.046], [-25.749, -3.562, 21.046], [-24.495, -6.277, 21.046], [-27.473, -6.005, 21.046], [-22.614, -2.114, 23.413], [-25.592, -1.842, 23.413], [-18.382, -5.1, 23.413], [-27.316, -4.286, 23.413], [-21.36, -4.829, 23.413], [-20.106, -7.544, 23.413], [-20.89, 0.33, 23.413], [-24.338, -4.557, 23.413], [-23.084, -7.272, 23.413], [-13.68, -2.928, 23.413], [-26.063, -7.0, 23.413], [-16.658, -2.657, 23.413], [-19.636, -2.385, 23.413]]}, "run_times": ["search of a film's placings with PET-MAD (115 atoms): 45 s on 16 vCPUs (AMD EPYC).", "r²SCAN+rVV10 relaxation of a slab, 5 runs (52 to 115 atoms): 50 to 264 s each on 16 vCPUs (AMD EPYC, Intel Xeon).", "r²SCAN+rVV10 levels of a slab (115 atoms): 111 s on 16 vCPUs (AMD EPYC)."]}